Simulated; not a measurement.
{"formula": "Li2Se", "space_group": "Fm-3m", "property": "relaxed structure and ground state", "method": {"name": "rVV10", "program": "VASP 6.6.1", "in_general": "The crystal is relaxed with density functional theory in VASP, a plane-wave PAW code, using rVV10, a nonlocal van der Waals functional, with spin. DFT starts from a learned potential's guess (PET-MAD or PET-OMat) where that lies near the starting structure, and from the starting structure too where the guess goes far. A few collinear magnetic orders are tried wherever a moment survives, and the relaxation keeps the starting symmetry unless such an order lowers it. All this is at 0 K, for perfectly ordered crystals, without zero-point energy, spin–orbit coupling or a Hubbard U. VASP gives the energies, forces and stresses, and our own optimiser moves the atoms and the cell, with the stress corrected for the finite cutoff."}, "values": {"volume_Å3_per_atom": 18.14, "density_g_per_cm3": 2.83, "formation_energy_eV_per_atom": -1.296, "band_gap_eV": 2.87, "least_direct_gap_eV": 3.21, "magnetic_order": "none"}, "structure": {"cell": {"a": 6.016}, "sites": [["Li", "8c", 0.25, 0.25, 0.25], ["Se", "4a", 0, 0, 0]], "relaxed_in": "rVV10", "starting_structure": "a measured one from the Crystallography Open Database", "before_relaxation": {"space_group": "Fm-3m", "cell": {"a": 6.005}, "sites": [["Li", "8c", 0.25, 0.25, 0.25], ["Se", "4a", 0, 0, 0]]}}, "measured": ["Measured at an unlisted temperature: a = 6.005 Å (Zintl et al., Zeitschrift für Elektrochemie und angewandte physikalische Chemie 40, 588, 1934; COD 1011373). Cells that old were often given in kX units, and so may be 0.2% too short. The relaxed volume is 0.6% larger."], "notes_on_the_results": {"notes": ["Relaxed Li₂Se: space group Fm-3m, 3 atoms in the primitive cell, 18.14 Å³ per atom, 2.83 g/cm³", "Neighbours: Li has 4 Se at 2.61 Å [LiSe₄ tetrahedron]. Se has 8 Li at 2.61 Å [SeLi₈ cube]. The shortest Li–Li distance is 3.01 Å.", "Formation energy: −1.296 eV per atom, from bcc Li (space group Im-3m) and trigonal Se (space group P3_121).", "Magnetism: no moments survive from a start with parallel spins.", "Band gap (rVV10): 2.87 eV, indirect, from Γ to X. The least direct gap is 3.21 eV, at Γ."]}, "run_times": {"this_calculation": ["VASP, rVV10 single point, 2 runs (3 atoms): 10 s (5×5×5 k-mesh, spin-polarised, light settings) and 87 s (7×7×7 k-mesh) on 16 vCPUs (AMD EPYC).", "The learned potential PET-OMat, finite-difference Hessian to precondition DFT's relaxation (3 atoms): 13 s on 4 vCPUs (AMD EPYC).", "VASP, rVV10 relaxation (3 atoms, 5×5×5 k-mesh, 3 steps): 21 s on 16 vCPUs (Intel Xeon).", "VASP, rVV10 single point with band energies (3 atoms, 6×6×6 k-mesh, bands at 52 k-points): 12 s on 16 vCPUs (Intel Xeon).", "Together these used 36 vCPU-minutes."]}}